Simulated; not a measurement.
{"formula": "BaScMgSn2", "space_group": "I-4m2", "property": "Bader charges", "method": {"name": "r²SCAN, with Bader's analysis of the density", "program": "our DFT code", "known_error": "In our tests on over 100 crystals, our DFT code's and VASP's mean charges of an element differed by 0.01 e in the median, and by about 0.3 e at most, in perchlorates, where our DFT code's match a calculation with all the electrons."}, "notes": ["A Bader charge is not an oxidation state: in a salt it's usually smaller, and in an alloy it also counts how the atoms share the space.", "Our own script averages the atoms' charges, and gives any maximum of the density on a bond between two like atoms of a non-metal or metalloid to those atoms.", "Electrons between the atoms, as in an electride, count as an atom's unless the density has a maximum there.", "The values leave out spin–orbit coupling."], "caution": "The crystal's structure or ground state is in some doubt; see the notes after the results.", "values": {"mean_charges_e": {"Ba": 1.25, "Sc": 1.4, "Mg": 1.42, "Sn": -2.03}, "mean_basin_volumes_Å3": {"Ba": 30.1, "Sc": 14.9, "Mg": 8.7, "Sn": 48.5}}, "structure": {"cell": {"a": 4.861, "c": 12.755}, "sites": [["Ba", "2a", 0, 0, 0], ["Sc", "2c", 0, 0.5, 0.25], ["Mg", "2d", 0, 0.5, 0.75], ["Sn", "4e", 0, 0, 0.3797]], "relaxed_in": "r²SCAN", "starting_structure": "a calculated one from the Alexandria database"}, "ground_state": {"method": "r²SCAN", "program": "our DFT code", "energy_above_hull_meV_per_atom": 49, "magnetic_order": "ferromagnetic", "kind_of_order_is_decided_in_this_method": false}, "notes_on_the_results": {"notes": ["The remaining notes are on the crystal's structure and ground state.", "The magnetic order is undecided, since the lowest states are too close to rank with confidence. DFT often gives a metal weak moments that the real one lacks, so this one's may not be real."]}, "run_times": {"this_property": ["Our DFT code, r²SCAN single point with Bader charges (5 atoms, 576 k-points, spin-polarised): 57 s on 4 vCPUs (AMD EPYC)."]}}